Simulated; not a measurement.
{"formula": "CaNiZnSi2", "space_group": "I-4m2", "property": "surface energy and work function", "of": {"face": "(0 0 1)", "termination": "half a plane of Ca, with Si at 1.19 Å beneath it as cut"}, "method": {"name": "r²SCAN on a slab", "program": "dft", "known_error": "In our r²SCAN tests, work functions were 0.2 eV too low on average and up to 0.7 (37 faces of 16 crystals), and five elements' mean surface energies within 21% of measurement; compounds' are untested."}, "notes": ["The slab has no spin, so any moment that Ni would take up at the face is left out.", "The surface stress is rough: in our test on one face of a metal, it went from 0.8 to 1.9 N/m with the mesh and the thickness.", "The cut leaves half of one plane on each side, and a face that ends in a whole plane can have very different values.", "The cut breaks 24.9 Ca–Si (3.07 Å), 12.5 Ca–Ni (3.21 Å), 12.5 Ca–Zn (3.21 Å) and 6.2 Si–Si (2.38 Å) bonds per nm², for the two new faces together.", "The slab is bare and stoichiometric. A learned potential (PET-OMat) chose its cut and starting positions, from which r²SCAN relaxed it. A reconstruction may have been missed, and no other thickness was tried."], "values": {"surface_energy_J_per_m2": 1.55, "work_function_eV": 2.55, "tensile_surface_stress_averaged_over_directions_N_per_m": 0.0, "outer_atoms_move_out_from_slab_middle_A": {"Ca": -0.25}}, "structure": {"cell": {"a": 4.008, "c": 10.046}, "sites": [["Ca", "2a", 0, 0, 0], ["Ni", "2c", 0, 0.5, 0.25], ["Zn", "2d", 0, 0.5, 0.75], ["Si", "4e", 0, 0, 0.3814]], "relaxed_in": "r²SCAN", "starting_structure": "a calculated one from the Open Quantum Materials Database", "slab": {"atoms": 30, "thickness_A": 15.1, "surface_cell": {"a": 5.67, "b": 5.67, "gamma": 90.0}}}, "ground_state": {"method": "r²SCAN", "program": "dft", "energy_above_hull_meV_per_atom": 31, "magnetic_order": "none"}, "notes_on_the_results": {"notes": ["Another cut of this face gives 1.54 J/m², as the mean of its two sides.", "Another cut of this face gives 1.46 J/m², as the mean of its two sides.", "Another cut of this face gives 1.55 J/m², as the mean of its two sides."]}, "run_times": {"this_property": ["The learned potential PET-OMat, first guess at the structure, which DFT may not use (5 atoms): 10 s on 4 vCPUs (AMD EPYC).", "The learned potential PET-OMat, screening and relaxations of candidate slabs, 3 runs (at most 112 atoms): from 36 s (1 face) to 3.4 min (13 faces) on 16 vCPUs (AMD EPYC), summing to 4.6 min.", "r²SCAN relaxation in a fixed cell, 7 runs (cell with vacuum): from 28 s (15 atoms, 81 k-points, 4 steps) to 2.0 min (40 atoms, 35 k-points, 5 steps) on 16 vCPUs (Intel Xeon), summing to 7.7 min.", "r²SCAN single point, 10 runs: from 36 s (15 atoms, 196 k-points, cell with vacuum) to 2.9 min (40 atoms, 70 k-points, cell with vacuum) on 16 vCPUs (Intel Xeon), summing to 12 min.", "r²SCAN single point, 3 runs (5 atoms): from 72 s (3,528 k-points) to 2.4 min (2,700 k-points) on 4 vCPUs (Intel Xeon), summing to 4.8 min.", "Together these used 6.8 vCPU-hours.", "These runs were for 7 cuts of its faces together."]}}